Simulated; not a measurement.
{"formula": "La3Al4", "space_group": "Immm", "property": "relaxed structure and formation energy", "method": {"name": "r²SCAN", "program": "dft", "known_error": "On alloys and other crystals with few anions or none in our tests, it missed measured formation enthalpies by 0.05 eV per atom and volumes by 1.5% on average. Its competing phases and elements may have used any of our builds. Put on one zero, their energies agreed within 0.13 meV per atom in nine of ten, but about one magnetic run in fifty ended in another state."}, "notes": ["The hull is built from a list of measured and predicted phases of these elements, in the same method. Most of those were relaxed by a learned potential and then loosely by DFT, which in a few left the potential's cell as it was.", "The states at the Fermi level are averaged over about 0.1 eV.", "A label such as La1 counts that element's sites, in the structure's order.", "The formation energy is relative to double hcp La and fcc Al.", "Our list of phases has no other structure of this formula, so none was compared."], "structure": {"cell": {"a": 4.392, "b": 4.573, "c": 19.651}, "sites": [["La", "2a", 0, 0, 0], ["La", "4j", 0.5, 0, 0.1847], ["Al", "4i", 0, 0, 0.4346], ["Al", "4j", 0.5, 0, 0.3625]], "relaxed_in": "r²SCAN", "before_relaxation": {"source": "a calculated one from the Alexandria database", "space_group": "Immm", "cell": {"a": 4.39, "b": 4.508, "c": 19.658}, "sites": [["La", "2a", 0, 0, 0], ["La", "4j", 0.5, 0, 0.1861], ["Al", "4i", 0, 0, 0.4347], ["Al", "4j", 0.5, 0, 0.3625]]}}, "values": {"formation_energy_eV_per_atom": -0.449, "energy_above_hull_meV_per_atom": 49, "cohesive_energy_eV_per_atom": 4.19, "band_gap_eV": 0.0, "states_at_fermi_level_per_eV_per_atom": 0.61, "unenhanced_sommerfeld_coefficient_mJ_per_K2_per_mol_of_atoms": 1.43, "density_g_per_cm3": 4.41, "volume_Å3_per_atom": 28.19, "magnetic_order": "none", "dimensions_of_bonding": 3, "is_polar": false, "nearest_neighbours_Å": {"Al–Al": 2.57, "La–Al": 3.28}, "neighbours": {"La1": "12 Al (8 at 3.42 and 4 at 3.54 Å)", "La2": "7 Al (2 at 3.28, 4 at 3.30 and 1 at 3.49 Å) and 4 La at 4.08 Å", "Al1": "3 Al (1 at 2.57 and 2 at 2.61 Å) and 6 La (2 at 3.28 and 4 at 3.42 Å)", "Al2": "2 Al at 2.61 Å (114° apart) and 7 La (4 at 3.30, 1 at 3.49 and 2 at 3.54 Å)"}, "lowest_mixture_of_other_formulas": [{"formula": "LaAl", "space_group": "Cmcm", "share_of_atoms": 0.571, "formation_energy_eV_per_atom": -0.466, "structure_is_from": "the Materials Project"}, {"formula": "LaAl2", "space_group": "Fd-3m", "share_of_atoms": 0.429, "formation_energy_eV_per_atom": -0.541, "structure_is_from": "the Materials Project"}], "energy_above_that_mixture_meV_per_atom": 49}, "notes_on_the_results": {"notes": ["DFT reaches this structure both by itself and after a learned potential has taken the relaxation's first steps. No distortion of lower symmetry was looked for, except any that an order of spins or orbitals brings, so the crystal may be unstable against one.", "No lower state came from starting with parallel or opposed spins. The first, coarse run had moments, which died in the relaxation."]}, "run_times": {"relaxation_and_ground_state": ["The learned potential PET-MAD, first guess at the structure, which DFT may not use (7 atoms): 13 s on 4 vCPUs (AMD EPYC).", "r²SCAN single point, 12 runs: from 7 s (7 atoms, 160 k-points, light settings) to 23 s (14 atoms, 80 k-points, spin-polarised, light settings) on 4 vCPUs (AMD EPYC), summing to 3.0 min.", "r²SCAN single point, 3 runs (14 atoms, spin-polarised, light settings): from 11 s (100 k-points) to 25 s (120 k-points) on 16 vCPUs (AMD EPYC), summing to 60 s.", "r²SCAN relaxation, 3 runs (7 atoms, 200 k-points, spin-polarised): from 21 s (2 steps) to 32 s (8 steps) on 16 vCPUs (AMD EPYC), summing to 85 s.", "r²SCAN relaxation (7 atoms, 72 k-points, 4 steps): 8 s on 4 vCPUs (AMD EPYC).", "r²SCAN single point with band energies (7 atoms, 243 k-points, bands at 220 k-points): 9 s on 16 vCPUs (AMD EPYC).", "Together these used 55 vCPU-minutes."]}}